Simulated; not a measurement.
{"material": "VSb₂ on Si(111)", "family": "metallic compounds on silicon and germanium", "design": {"semiconductor": "Si", "face": "(111)", "contact": "VSb2"}, "name": "VSb₂ on Si(111)", "semiconductor": "Si", "semiconductor_face": "(111)", "contact": "VSb2", "contact_structure": "relaxed from COD 8100157", "contact_space_group": "I4/mcm", "spin": "none, so any magnetic order is left out", "terminating_element": null, "segregated_element": null, "method": "Periodic cells of alternating semiconductor and contact, each with two interfaces and its own orientation of the contact, which takes the strain. The learned potential PET-MAD chose each cell's endings and arrangement. Our DFT code then relaxed all but the semiconductor's middle in r²SCAN (PAW, 480 eV). A barrier joins r²SCAN's Fermi level to the bulk's HSE06 band edges through the electrostatic potential in that middle, with spin–orbit coupling in the valence edge. It and the interface energy are means of the cell's two interfaces. The interface energy is against the bulk semiconductor and the strained contact, whose strain energy is the learned potential's, at the chemical potentials given, and against the pure element for any added atoms. A relaxation has settled once its forces are under 0.12 eV/Å and the next step promises under 0.03 eV, or once they are under 0.35 eV/Å and two steps have gained under 0.03 eV.", "check_against_measurements": {"summary": "This method failed its comparison with measurements on such contacts. Against published barriers of 12 compound contacts on Si and Ge, half of them sputtered nitrides and most with one reading, it was 0.30 eV off (root mean square). The difference between two contacts was 0.36 eV off, which is worse than the 0.26 eV of predicting none, and had the right sign in only 7 of 18 pairs that differ by 0.2 eV or more. Three of the nitrides, including the worst miss, had an amorphous layer at the interface, which the calculation lacks, but it fails without them too. SiGe and interface energies are unchecked. So these values are this method's, and aren't known to be a real contact's.", "properties": {}}, "notes": ["every interface is clean and at 0 K; the search lets the outer 3 to 4 Å of each crystal mix, which for a reactive metal can take up most or all of the contact, as that may be only 11 Å thick", "the search is short and can miss the lowest arrangement, and the barriers have no image lowering or band bending", "the k-mesh is shifted to leave out the zone's centre, so states at a band's very edge aren't sampled; a negative barrier means that the Fermi level lies in the band, and its size is rough", "VASP supplied the band edges' small steps from the k-mesh to the true extrema, and the spin–orbit shift"], "electron_barrier_eV": 0.57, "hole_barrier_eV": 0.55, "hse06_band_gap_eV": 1.12, "interface_energy_J_per_m2": 0.93, "values_are": "means over the cells", "cells_without_a_result": 0, "barrier_standard_error_eV": 0.13, "barrier_standard_error_is": "from these cells' scatter", "chemical_potentials_against_the_elements_eV": {"Si": 0.0, "V": -0.09, "Sb": -0.04}, "cells": [{"contact_face": "(100)", "contact_strains_percent": [3.5, 1.4], "area_angstrom2": 76.9, "formula": "Sb36Si96V18", "electron_barrier_eV": 0.44, "hole_barrier_eV": 0.68, "interface_energy_J_per_m2": 0.92, "k_mesh": [4, 2, 1], "largest_force_eV_per_angstrom": 0.077, "relaxation_settled": true, "thickest_mixed_layer_angstrom": 0.0, "contact_atoms": 54, "contact_atoms_over_3.6_angstrom_from_the_semiconductors": 40, "structure_from_the_learned_potential": {"lattice_angstrom": [[0.0, 6.662, 0.0], [-11.539, 0.0, 0.0], [-3.873, -1.123, 40.849]], "species": ["Sb", "Sb", "Sb", "Sb", "V", "V", "V", "V", "Sb", "V", "Sb", "Sb", "Sb", "Sb", "Sb", "Si", "Si", "Si", "Si", "Si", "Si", "Si", "Si", "Si", "Si", "Si", "Si", "Si", "Si", "Si", "Si", "Si", "Si", "Si", "Si", "Si", "Si", "Si", "Si", "Si", "Si", "Si", "Si", "Si", "Si", "Si", "Si", "Si", "Si", "Si", "Si", "Si", "Si", "Si", "Si", "Si", "Si", "Si", "Si", "Si", "Si", "Si", "Si", "Si", "Si", "Si", "Si", "Si", "Si", "Si", "Si", "Si", "Si", "Si", "Si", "Si", "Si", "Si", "Si", "Si", "Si", "Si", "Si", "Si", "Si", "Si", "Si", "Si", "Si", "Si", "Si", "Si", "Si", "Si", "Si", "Si", "Si", "Si", "Si", "Si", "Si", "Si", "Si", "Si", "Si", "Si", "Si", "Si", "Si", "Si", "Si", "Sb", "Sb", "Sb", "Sb", "Sb", "V", "Sb", "V", "V", "V", "V", "Sb", "Sb", "Sb", "Sb", "Sb", "Sb", "Sb", "Sb", "V", "V", "V", "V", "Sb", "Sb", "Sb", "Sb", "Sb", "Sb", "Sb", "Sb", "V", "V", "V", "V", "Sb", "Sb", "Sb", "Sb"], "cartesian_positions_angstrom": [[-8.839, 1.561, -16.727], [-2.929, 1.615, -16.672], [0.009, 6.139, -16.185], [-5.977, 6.31, -16.62], [-1.688, 3.923, -15.642], [-10.054, 3.748, -15.613], [-7.314, 3.983, -15.584], [-4.258, 3.9, -15.567], [-5.67, 1.633, -14.513], [-3.077, 2.246, -14.168], [-2.614, 5.866, -14.057], [-9.048, 5.694, -14.073], [-0.272, 2.242, -14.05], [-8.418, 2.242, -13.722], [-5.727, 5.112, -13.663], [-3.77, 2.215, -11.645], [-1.975, 5.535, -11.468], [-9.563, 5.546, -11.444], [-0.004, 2.264, -11.429], [-7.686, 2.272, -11.217], [-5.728, 5.526, -11.156], [-0.007, 6.662, -10.744], [-1.944, 3.329, -10.642], [-5.651, 3.263, -10.589], [-3.792, 0.077, -10.603], [-9.64, 3.362, -10.563], [-7.7, 6.669, -10.559], [-11.539, 6.663, -8.33], [-1.915, 3.339, -8.272], [-5.74, 3.303, -8.232], [-3.831, 0.01, -8.246], [-9.633, 3.347, -8.212], [-7.692, 6.659, -8.208], [-1.904, 1.118, -7.475], [-9.631, 1.107, -7.47], [-3.828, 4.446, -7.463], [-0.014, 4.464, -7.462], [-7.676, 4.426, -7.462], [-5.756, 1.096, -7.443], [-5.77, 1.11, -5.104], [-7.693, 4.442, -5.104], [-1.923, 1.11, -5.104], [-3.846, 4.442, -5.104], [-9.616, 1.11, -5.104], [0.0, 4.442, -5.104], [-3.846, 2.221, -4.318], [-5.77, 5.552, -4.318], [0.0, 2.221, -4.318], [-1.923, 5.552, -4.318], [-7.693, 2.221, -4.318], [-9.616, 5.552, -4.318], [-3.846, 2.221, -1.963], [-5.77, 5.552, -1.963], [0.0, 2.221, -1.963], [-1.923, 5.552, -1.963], [-7.693, 2.221, -1.963], [-9.616, 5.552, -1.963], [-1.923, 3.331, -1.178], [-3.846, 6.662, -1.178], [-9.616, 3.331, -1.178], [0.0, 6.662, -1.178], [-5.77, 3.331, -1.178], [-7.693, 6.662, -1.178], [-1.923, 3.331, 1.178], [-3.846, 6.662, 1.178], [-9.616, 3.331, 1.178], [0.0, 6.662, 1.178], [-5.77, 3.331, 1.178], [-7.693, 6.662, 1.178], [0.0, 4.442, 1.963], [-1.923, 1.11, 1.963], [-7.693, 4.442, 1.963], [-9.616, 1.11, 1.963], [-3.846, 4.442, 1.963], [-5.77, 1.11, 1.963], [0.0, 4.442, 4.318], [-1.923, 1.11, 4.318], [-7.693, 4.442, 4.318], [-9.616, 1.11, 4.318], [-3.846, 4.442, 4.318], [-5.77, 1.11, 4.318], [-9.616, 5.552, 5.104], [0.0, 2.221, 5.104], [-5.77, 5.552, 5.104], [-7.693, 2.221, 5.104], [-1.923, 5.552, 5.104], [-3.846, 2.221, 5.104], [-9.61, 5.542, 7.455], [-11.534, 2.246, 7.46], [-1.96, 5.549, 7.461], [-3.867, 2.204, 7.46], [-5.75, 5.543, 7.464], [-7.694, 2.22, 7.468], [-0.018, 0.005, 8.157], [-1.951, 3.318, 8.226], [-7.677, 6.648, 8.217], [-5.773, 3.326, 8.261], [-9.605, 3.338, 8.306], [-3.856, 0.008, 8.33], [-0.044, 0.026, 10.485], [-1.966, 3.317, 10.581], [-7.639, 6.582, 10.563], [-5.803, 3.34, 10.623], [-9.531, 3.386, 10.7], [-3.866, 0.024, 10.749], [-9.598, 1.06, 11.16], [-0.033, 4.473, 11.217], [-3.878, 4.43, 11.431], [-1.88, 1.121, 11.458], [-5.843, 1.135, 11.457], [-7.609, 4.468, 11.646], [-9.593, 0.534, 13.643], [-0.761, 4.519, 13.713], [-1.362, 1.295, 14.103], [-4.167, 4.399, 14.063], [-6.523, 1.415, 14.051], [-6.973, 4.5, 14.174], [-9.56, 3.858, 14.555], [-8.155, 6.119, 15.608], [-2.387, 5.942, 15.589], [-11.184, 6.188, 15.611], [-5.57, 6.135, 15.635], [-3.872, 1.676, 16.171], [-9.829, 1.839, 16.62], [-6.81, 3.829, 16.674], [-1.157, 3.765, 16.724], [-9.755, 5.135, 17.778], [-4.004, 5.05, 17.721], [-6.83, 0.623, 17.789], [-1.169, 0.521, 17.769], [-8.364, 2.85, 18.819], [-2.67, 2.775, 18.793], [-11.176, 2.862, 18.842], [-5.365, 2.806, 18.81], [-9.763, 0.559, 19.815], [-4.005, 0.5, 19.769], [-1.136, 5.115, 19.838], [-6.876, 5.163, 19.839], [-1.13, 1.79, 21.006], [-6.876, 1.839, 21.02], [-9.764, 3.883, 21.049], [-4.004, 3.826, 21.07], [-11.187, 6.196, 22.01], [-5.356, 6.133, 22.042], [-2.667, 6.109, 22.045], [-8.361, 6.181, 22.047], [-1.161, 3.862, 23.077], [-6.834, 3.958, 23.072], [-4.005, 1.717, 23.117], [-9.756, 1.802, 23.099]]}, "structure_relaxed_in_r2scan": {"lattice_angstrom": [[0.0, 6.662, 0.0], [-11.539, 0.0, 0.0], [-3.818, -1.089, 40.918]], "species": ["Sb", "Sb", "Sb", "Sb", "V", "V", "V", "V", "Sb", "V", "Sb", "Sb", "Sb", "Sb", "Sb", "Si", "Si", "Si", "Si", "Si", "Si", "Si", "Si", "Si", "Si", "Si", "Si", "Si", "Si", "Si", "Si", "Si", "Si", "Si", "Si", "Si", "Si", "Si", "Si", "Si", "Si", "Si", "Si", "Si", "Si", "Si", "Si", "Si", "Si", "Si", "Si", "Si", "Si", "Si", "Si", "Si", "Si", "Si", "Si", "Si", "Si", "Si", "Si", "Si", "Si", "Si", "Si", "Si", "Si", "Si", "Si", "Si", "Si", "Si", "Si", "Si", "Si", "Si", "Si", "Si", "Si", "Si", "Si", "Si", "Si", "Si", "Si", "Si", "Si", "Si", "Si", "Si", "Si", "Si", "Si", "Si", "Si", "Si", "Si", "Si", "Si", "Si", "Si", "Si", "Si", "Si", "Si", "Si", "Si", "Si", "Si", "Sb", "Sb", "Sb", "Sb", "Sb", "V", "Sb", "V", "V", "V", "V", "Sb", "Sb", "Sb", "Sb", "Sb", "Sb", "Sb", "Sb", "V", "V", "V", "V", "Sb", "Sb", "Sb", "Sb", "Sb", "Sb", "Sb", "Sb", "V", "V", "V", "V", "Sb", "Sb", "Sb", "Sb"], "cartesian_positions_angstrom": [[-8.862, 1.594, -16.766], [-2.96, 1.646, -16.674], [-0.006, 6.158, -16.08], [-6.086, 6.369, -16.691], [-1.719, 3.944, -15.638], [-10.077, 3.74, -15.594], [-7.341, 4.045, -15.61], [-4.288, 3.912, -15.59], [-5.724, 1.614, -14.564], [-3.137, 2.303, -14.19], [-2.635, 5.91, -14.017], [-9.094, 5.744, -14.104], [-0.322, 2.32, -14.019], [-8.385, 2.295, -13.712], [-5.725, 5.13, -13.687], [-3.78, 2.217, -11.639], [-1.99, 5.532, -11.448], [-9.584, 5.556, -11.464], [-0.015, 2.258, -11.412], [-7.682, 2.287, -11.217], [-5.738, 5.536, -11.167], [-0.021, 6.655, -10.736], [-1.96, 3.325, -10.627], [-5.644, 3.273, -10.579], [-3.804, 0.08, -10.592], [-9.646, 3.37, -10.565], [-7.716, 6.672, -10.575], [-11.547, 6.66, -8.325], [-1.926, 3.344, -8.263], [-5.748, 3.309, -8.226], [-3.84, 0.02, -8.24], [-9.642, 3.35, -8.214], [-7.7, 6.668, -8.22], [-1.909, 1.121, -7.473], [-9.641, 1.108, -7.471], [-3.838, 4.452, -7.46], [-0.02, 4.46, -7.459], [-7.687, 4.433, -7.466], [-5.766, 1.1, -7.442], [-5.77, 1.11, -5.104], [-7.693, 4.442, -5.104], [-1.923, 1.11, -5.104], [-3.846, 4.442, -5.104], [-9.616, 1.11, -5.104], [0.0, 4.442, -5.104], [-3.846, 2.221, -4.318], [-5.77, 5.552, -4.318], [0.0, 2.221, -4.318], [-1.923, 5.552, -4.318], [-7.693, 2.221, -4.318], [-9.616, 5.552, -4.318], [-3.846, 2.221, -1.963], [-5.77, 5.552, -1.963], [0.0, 2.221, -1.963], [-1.923, 5.552, -1.963], [-7.693, 2.221, -1.963], [-9.616, 5.552, -1.963], [-1.923, 3.331, -1.178], [-3.846, 6.662, -1.178], [-9.616, 3.331, -1.178], [0.0, 6.662, -1.178], [-5.77, 3.331, -1.178], [-7.693, 6.662, -1.178], [-1.923, 3.331, 1.178], [-3.846, 6.662, 1.178], [-9.616, 3.331, 1.178], [0.0, 6.662, 1.178], [-5.77, 3.331, 1.178], [-7.693, 6.662, 1.178], [0.0, 4.442, 1.963], [-1.923, 1.11, 1.963], [-7.693, 4.442, 1.963], [-9.616, 1.11, 1.963], [-3.846, 4.442, 1.963], [-5.77, 1.11, 1.963], [0.0, 4.442, 4.318], [-1.923, 1.11, 4.318], [-7.693, 4.442, 4.318], [-9.616, 1.11, 4.318], [-3.846, 4.442, 4.318], [-5.77, 1.11, 4.318], [-9.616, 5.552, 5.104], [0.0, 2.221, 5.104], [-5.77, 5.552, 5.104], [-7.693, 2.221, 5.104], [-1.923, 5.552, 5.104], [-3.846, 2.221, 5.104], [-9.609, 5.556, 7.452], [-11.531, 2.26, 7.461], [-1.954, 5.557, 7.465], [-3.86, 2.201, 7.461], [-5.746, 5.543, 7.463], [-7.693, 2.227, 7.467], [-0.015, 0.02, 8.153], [-1.95, 3.323, 8.232], [-7.672, 6.65, 8.208], [-5.765, 3.323, 8.256], [-9.599, 3.349, 8.296], [-3.853, 0.005, 8.336], [-0.042, 0.032, 10.478], [-1.941, 3.308, 10.589], [-7.637, 6.568, 10.547], [-5.806, 3.325, 10.611], [-9.512, 3.381, 10.69], [-3.857, 0.002, 10.757], [-9.587, 1.052, 11.147], [-0.006, 4.475, 11.21], [-3.872, 4.394, 11.424], [-1.878, 1.114, 11.471], [-5.838, 1.118, 11.439], [-7.599, 4.461, 11.638], [-9.556, 0.619, 13.649], [-0.665, 4.648, 13.706], [-1.335, 1.383, 14.117], [-4.154, 4.493, 14.05], [-6.519, 1.498, 13.999], [-6.964, 4.589, 14.189], [-9.556, 3.893, 14.582], [-8.135, 6.185, 15.608], [-2.364, 6.005, 15.573], [-11.155, 6.3, 15.624], [-5.548, 6.2, 15.611], [-3.84, 1.752, 16.061], [-9.877, 1.942, 16.664], [-6.792, 3.905, 16.663], [-1.148, 3.842, 16.735], [-9.758, 5.232, 17.798], [-3.996, 5.131, 17.75], [-6.822, 0.712, 17.798], [-1.199, 0.612, 17.777], [-8.316, 2.954, 18.825], [-2.608, 2.895, 18.853], [-11.229, 2.967, 18.895], [-5.406, 2.905, 18.845], [-9.748, 0.662, 19.844], [-4.015, 0.583, 19.794], [-1.145, 5.222, 19.853], [-6.866, 5.273, 19.85], [-1.138, 1.894, 21.043], [-6.866, 1.946, 21.06], [-9.75, 3.986, 21.068], [-4.013, 3.909, 21.112], [-11.236, 6.298, 21.999], [-5.402, 6.228, 22.05], [-2.609, 6.217, 22.048], [-8.318, 6.285, 22.084], [-1.199, 3.936, 23.133], [-6.824, 4.045, 23.121], [-3.998, 1.786, 23.152], [-9.758, 1.895, 23.128]]}}, {"contact_face": "(101)", "contact_strains_percent": [4.2, 1.4], "area_angstrom2": 89.7, "formula": "Sb36Si112V18", "electron_barrier_eV": 0.7, "hole_barrier_eV": 0.42, "interface_energy_J_per_m2": 0.93, "k_mesh": [4, 2, 1], "largest_force_eV_per_angstrom": 0.119, "relaxation_settled": true, "thickest_mixed_layer_angstrom": 0.0, "contact_atoms": 54, "contact_atoms_over_3.6_angstrom_from_the_semiconductors": 36, "structure_from_the_learned_potential": {"lattice_angstrom": [[0.0, 6.662, 0.0], [-13.463, -3.331, 0.0], [4.734, -0.566, 38.366]], "species": ["Sb", "Sb", "Sb", "V", "V", "V", "Sb", "Sb", "Sb", "Sb", "V", "V", "V", "Sb", "Sb", "Sb", "Sb", "Sb", "Si", "Si", "Si", "Si", "Si", "Si", "Si", "Si", "Si", "Si", "Si", "Si", "Si", "Si", "Si", "Si", "Si", "Si", "Si", "Si", "Si", "Si", "Si", "Si", "Si", "Si", "Si", "Si", "Si", "Si", "Si", "Si", "Si", "Si", "Si", "Si", "Si", "Si", "Si", "Si", "Si", "Si", "Si", "Si", "Si", "Si", "Si", "Si", "Si", "Si", "Si", "Si", "Si", "Si", "Si", "Si", "Si", "Si", "Si", "Si", "Si", "Si", "Si", "Si", "Si", "Si", "Si", "Si", "Si", "Si", "Si", "Si", "Si", "Si", "Si", "Si", "Si", "Si", "Si", "Si", "Si", "Si", "Si", "Si", "Si", "Si", "Si", "Si", "Si", "Si", "Si", "Si", "Si", "Si", "Si", "Si", "Si", "Si", "Si", "Si", "Si", "Si", "Si", "Si", "Si", "Si", "Si", "Si", "Si", "Si", "Si", "Si", "Sb", "Sb", "Sb", "Sb", "Sb", "V", "V", "V", "Sb", "Sb", "Sb", "Sb", "V", "V", "V", "Sb", "Sb", "Sb", "Sb", "Sb", "Sb", "V", "V", "V", "Sb", "Sb", "Sb", "Sb", "Sb", "Sb", "V", "V", "V", "Sb", "Sb", "Sb"], "cartesian_positions_angstrom": [[-11.826, 0.878, -16.549], [-7.295, 4.203, -16.516], [-2.864, 0.883, -16.404], [-1.059, 5.266, -16.07], [-9.982, -1.433, -16.139], [-5.597, 1.918, -16.071], [-8.214, 0.969, -15.6], [-12.71, -2.392, -15.53], [-3.71, 4.276, -15.335], [-9.955, 3.031, -14.393], [-8.399, -1.399, -14.229], [-12.528, 1.901, -14.142], [-3.879, 1.879, -14.114], [-5.523, -0.43, -13.958], [-0.77, 2.883, -13.892], [-10.845, -0.272, -13.838], [-1.803, -0.363, -13.623], [-6.58, 2.97, -13.665], [-11.678, 2.184, -11.65], [-9.526, -1.163, -11.578], [-3.847, 2.182, -11.568], [-0.029, 2.226, -11.384], [-7.623, 2.2, -11.36], [-5.676, -1.109, -11.362], [-1.954, 5.518, -11.178], [-9.676, 3.264, -10.776], [-11.506, -0.004, -10.674], [-7.651, -0.041, -10.661], [-13.449, 3.32, -10.581], [-5.692, 3.311, -10.569], [-1.974, 3.258, -10.571], [-3.843, 0.059, -10.51], [-9.622, 3.315, -8.358], [-11.52, -0.012, -8.291], [-7.692, -0.006, -8.276], [-13.443, 3.34, -8.228], [-5.756, 3.345, -8.222], [-1.923, 3.33, -8.222], [-3.845, 0.015, -8.182], [-9.612, 1.114, -7.485], [-7.711, 4.43, -7.486], [-11.51, -2.226, -7.472], [-13.443, 1.105, -7.472], [-5.78, 1.116, -7.453], [-1.907, 1.113, -7.44], [-3.838, 4.448, -7.436], [-7.693, 4.442, -5.104], [-3.846, 4.442, -5.104], [-5.77, 1.11, -5.104], [0.0, 4.442, -5.104], [-1.923, 1.11, -5.104], [-9.616, 1.11, -5.104], [-11.539, -2.221, -5.104], [-5.77, -1.11, -4.318], [-1.923, 5.552, -4.318], [-3.846, 2.221, -4.318], [-11.539, 2.221, -4.318], [0.0, 2.221, -4.318], [-7.693, 2.221, -4.318], [-9.616, -1.11, -4.318], [-5.77, -1.11, -1.963], [-1.923, 5.552, -1.963], [-3.846, 2.221, -1.963], [-11.539, 2.221, -1.963], [0.0, 2.221, -1.963], [-7.693, 2.221, -1.963], [-9.616, -1.11, -1.963], [-3.846, 0.0, -1.178], [0.0, 6.662, -1.178], [-1.923, 3.331, -1.178], [-9.616, 3.331, -1.178], [-11.539, 0.0, -1.178], [-5.77, 3.331, -1.178], [-7.693, 0.0, -1.178], [-3.846, 0.0, 1.178], [0.0, 6.662, 1.178], [-1.923, 3.331, 1.178], [-9.616, 3.331, 1.178], [-11.539, 0.0, 1.178], [-5.77, 3.331, 1.178], [-7.693, 0.0, 1.178], [-1.923, 1.11, 1.963], [-11.539, -2.221, 1.963], [0.0, 4.442, 1.963], [-7.693, 4.442, 1.963], [-9.616, 1.11, 1.963], [-3.846, 4.442, 1.963], [-5.77, 1.11, 1.963], [-1.923, 1.11, 4.318], [-11.539, -2.221, 4.318], [0.0, 4.442, 4.318], [-7.693, 4.442, 4.318], [-9.616, 1.11, 4.318], [-3.846, 4.442, 4.318], [-5.77, 1.11, 4.318], [0.0, 2.221, 5.104], [-9.616, -1.11, 5.104], [-11.539, 2.221, 5.104], [-5.77, -1.11, 5.104], [-7.693, 2.221, 5.104], [-1.923, 5.552, 5.104], [-3.846, 2.221, 5.104], [-3.853, 2.212, 7.437], [-5.786, -1.114, 7.441], [-1.912, 5.543, 7.452], [-7.713, 2.226, 7.473], [-9.645, -1.108, 7.472], [-13.442, -1.102, 7.485], [-11.542, 2.215, 7.485], [-3.848, -0.016, 8.18], [-5.768, 3.331, 8.222], [-1.935, 3.315, 8.222], [-7.713, -0.01, 8.226], [-13.464, -3.328, 8.275], [-9.636, 3.342, 8.292], [-11.532, 0.015, 8.358], [-3.852, -0.056, 10.509], [-5.724, 3.406, 10.571], [-2.003, 3.352, 10.568], [-7.712, 0.012, 10.581], [-0.044, 0.043, 10.66], [-9.65, 3.336, 10.678], [-11.48, 0.068, 10.777], [-5.744, 1.146, 11.175], [-2.017, 1.11, 11.358], [-0.072, 4.462, 11.357], [-7.667, 4.439, 11.387], [-3.848, 4.481, 11.568], [-11.632, -2.168, 11.575], [-9.482, 1.149, 11.654], [-5.882, 0.38, 13.622], [-1.118, 3.718, 13.663], [-10.314, 3.626, 13.838], [-6.918, 3.803, 13.897], [-2.166, 0.453, 13.953], [-3.822, 4.809, 14.109], [-8.637, 1.453, 14.138], [-12.761, -1.906, 14.231], [-11.201, 0.328, 14.391], [-3.984, 2.411, 15.319], [-8.445, -0.911, 15.521], [-12.947, 2.385, 15.59], [-2.104, 4.762, 16.059], [-6.644, 1.416, 16.057], [-11.17, -1.876, 16.137], [-4.829, -0.865, 16.403], [-0.398, 2.478, 16.512], [-9.331, 2.473, 16.549], [-6.424, 3.678, 17.661], [-10.919, 0.363, 17.824], [-1.968, 0.356, 17.698], [-4.668, 1.39, 18.055], [-9.118, -1.929, 18.222], [-0.16, 4.721, 18.22], [-7.439, 0.347, 18.457], [-11.948, -2.988, 18.552], [-2.966, 3.664, 18.428], [-4.478, -0.887, 19.808], [-8.982, 2.444, 19.902], [0.004, 2.455, 19.93], [-2.807, 1.397, 20.138], [-7.307, -1.943, 20.137], [-11.762, 1.399, 20.304], [-5.504, 2.425, 20.54], [-9.999, -0.893, 20.7], [-0.993, 5.76, 20.66]]}, "structure_relaxed_in_r2scan": {"lattice_angstrom": [[0.0, 6.662, 0.0], [-13.463, -3.331, 0.0], [4.45, -0.461, 38.357]], "species": ["Sb", "Sb", "Sb", "V", "V", "V", "Sb", "Sb", "Sb", "Sb", "V", "V", "V", "Sb", "Sb", "Sb", "Sb", "Sb", "Si", "Si", "Si", "Si", "Si", "Si", "Si", "Si", "Si", "Si", "Si", "Si", "Si", "Si", "Si", "Si", "Si", "Si", "Si", "Si", "Si", "Si", "Si", "Si", "Si", "Si", "Si", "Si", "Si", "Si", "Si", "Si", "Si", "Si", "Si", "Si", "Si", "Si", "Si", "Si", "Si", "Si", "Si", "Si", "Si", "Si", "Si", "Si", "Si", "Si", "Si", "Si", "Si", "Si", "Si", "Si", "Si", "Si", "Si", "Si", "Si", "Si", "Si", "Si", "Si", "Si", "Si", "Si", "Si", "Si", "Si", "Si", "Si", "Si", "Si", "Si", "Si", "Si", "Si", "Si", "Si", "Si", "Si", "Si", "Si", "Si", "Si", "Si", "Si", "Si", "Si", "Si", "Si", "Si", "Si", "Si", "Si", "Si", "Si", "Si", "Si", "Si", "Si", "Si", "Si", "Si", "Si", "Si", "Si", "Si", "Si", "Si", "Sb", "Sb", "Sb", "Sb", "Sb", "V", "V", "V", "Sb", "Sb", "Sb", "Sb", "V", "V", "V", "Sb", "Sb", "Sb", "Sb", "Sb", "Sb", "V", "V", "V", "Sb", "Sb", "Sb", "Sb", "Sb", "Sb", "V", "V", "V", "Sb", "Sb", "Sb"], "cartesian_positions_angstrom": [[-11.715, 0.801, -16.542], [-7.202, 4.14, -16.556], [-2.741, 0.816, -16.396], [-0.897, 5.196, -16.005], [-9.916, -1.474, -16.206], [-5.541, 1.808, -16.083], [-8.181, 0.908, -15.685], [-12.656, -2.479, -15.532], [-3.67, 4.191, -15.384], [-9.904, 3.02, -14.468], [-8.254, -1.508, -14.303], [-12.389, 1.809, -14.138], [-3.782, 1.816, -14.102], [-5.487, -0.494, -14.039], [-0.688, 2.805, -13.924], [-10.536, -0.262, -13.774], [-1.806, -0.393, -13.634], [-6.526, 2.898, -13.681], [-11.687, 2.187, -11.638], [-9.612, -1.13, -11.41], [-3.862, 2.194, -11.566], [-0.036, 2.239, -11.358], [-7.628, 2.218, -11.372], [-5.674, -1.096, -11.364], [-1.951, 5.53, -11.177], [-9.7, 3.256, -10.773], [-11.562, 0.037, -10.604], [-7.651, -0.024, -10.666], [-13.453, 3.328, -10.573], [-5.697, 3.32, -10.565], [-1.991, 3.267, -10.576], [-3.839, 0.073, -10.517], [-9.632, 3.326, -8.352], [-11.551, 0.008, -8.245], [-7.7, 0.0, -8.28], [-13.456, 3.355, -8.221], [-5.766, 3.36, -8.215], [-1.942, 3.338, -8.226], [-3.855, 0.027, -8.188], [-9.621, 1.124, -7.484], [-7.72, 4.441, -7.485], [-11.524, -2.217, -7.468], [-13.473, 1.118, -7.46], [-5.791, 1.124, -7.456], [-1.92, 1.123, -7.438], [-3.85, 4.46, -7.438], [-7.693, 4.442, -5.104], [-3.846, 4.442, -5.104], [-5.77, 1.11, -5.104], [0.0, 4.442, -5.104], [-1.923, 1.11, -5.104], [-9.616, 1.11, -5.104], [-11.539, -2.221, -5.104], [-5.77, -1.11, -4.318], [-1.923, 5.552, -4.318], [-3.846, 2.221, -4.318], [-11.539, 2.221, -4.318], [0.0, 2.221, -4.318], [-7.693, 2.221, -4.318], [-9.616, -1.11, -4.318], [-5.77, -1.11, -1.963], [-1.923, 5.552, -1.963], [-3.846, 2.221, -1.963], [-11.539, 2.221, -1.963], [0.0, 2.221, -1.963], [-7.693, 2.221, -1.963], [-9.616, -1.11, -1.963], [-3.846, 0.0, -1.178], [0.0, 6.662, -1.178], [-1.923, 3.331, -1.178], [-9.616, 3.331, -1.178], [-11.539, 0.0, -1.178], [-5.77, 3.331, -1.178], [-7.693, 0.0, -1.178], [-3.846, 0.0, 1.178], [0.0, 6.662, 1.178], [-1.923, 3.331, 1.178], [-9.616, 3.331, 1.178], [-11.539, 0.0, 1.178], [-5.77, 3.331, 1.178], [-7.693, 0.0, 1.178], [-1.923, 1.11, 1.963], [-11.539, -2.221, 1.963], [0.0, 4.442, 1.963], [-7.693, 4.442, 1.963], [-9.616, 1.11, 1.963], [-3.846, 4.442, 1.963], [-5.77, 1.11, 1.963], [-1.923, 1.11, 4.318], [-11.539, -2.221, 4.318], [0.0, 4.442, 4.318], [-7.693, 4.442, 4.318], [-9.616, 1.11, 4.318], [-3.846, 4.442, 4.318], [-5.77, 1.11, 4.318], [0.0, 2.221, 5.104], [-9.616, -1.11, 5.104], [-11.539, 2.221, 5.104], [-5.77, -1.11, 5.104], [-7.693, 2.221, 5.104], [-1.923, 5.552, 5.104], [-3.846, 2.221, 5.104], [-3.834, 2.2, 7.437], [-5.763, -1.124, 7.438], [-1.892, 5.535, 7.455], [-7.673, 2.212, 7.462], [-9.623, -1.117, 7.468], [-13.424, -1.108, 7.485], [-11.527, 2.209, 7.485], [-3.827, -0.029, 8.185], [-5.74, 3.322, 8.223], [-1.916, 3.299, 8.213], [-7.69, -0.026, 8.22], [-13.447, -3.33, 8.277], [-9.596, 3.321, 8.25], [-11.512, 0.006, 8.351], [-3.836, -0.079, 10.513], [-5.684, 3.389, 10.572], [-1.976, 3.336, 10.562], [-7.685, -0.002, 10.572], [-0.026, 0.019, 10.664], [-9.579, 3.292, 10.612], [-11.44, 0.067, 10.772], [-5.723, 1.126, 11.173], [-2.002, 1.09, 11.36], [-0.046, 4.44, 11.366], [-7.636, 4.42, 11.359], [-3.812, 4.461, 11.56], [-11.533, -2.205, 11.424], [-9.451, 1.136, 11.635], [-5.842, 0.383, 13.631], [-1.128, 3.754, 13.676], [-10.569, 3.581, 13.778], [-6.964, 3.851, 13.919], [-2.165, 0.486, 14.029], [-3.874, 4.836, 14.095], [-8.724, 1.51, 14.132], [-12.85, -1.836, 14.294], [-11.208, 0.302, 14.464], [-3.978, 2.46, 15.38], [-8.452, -0.863, 15.53], [-12.928, 2.412, 15.678], [-2.104, 4.844, 16.076], [-6.746, 1.455, 16.002], [-11.187, -1.867, 16.202], [-4.901, -0.828, 16.393], [-0.439, 2.511, 16.55], [-9.388, 2.519, 16.538], [-6.518, 3.727, 17.666], [-10.991, 0.408, 17.831], [-2.043, 0.389, 17.715], [-4.774, 1.415, 18.051], [-9.245, -1.898, 18.215], [-0.26, 4.737, 18.243], [-7.542, 0.383, 18.457], [-12.054, -2.95, 18.583], [-3.082, 3.703, 18.403], [-4.594, -0.856, 19.77], [-9.105, 2.476, 19.897], [-0.103, 2.484, 19.949], [-2.929, 1.451, 20.11], [-7.407, -1.906, 20.139], [-11.878, 1.442, 20.303], [-5.659, 2.449, 20.523], [-10.132, -0.87, 20.689], [-1.143, 5.798, 20.638]]}}], "run_times": ["structure search with the learned potential PET-MAD, 4 runs (150 to 174 atoms): 782 to 850 s each on 16 vCPUs (AMD EPYC).", "r²SCAN relaxation in our DFT code, 2 runs (150 to 166 atoms): 207 to 367 s each on 16 vCPUs (AMD EPYC, Intel Xeon).", "r²SCAN single point in our DFT code (150 atoms): 497 s on 16 vCPUs (AMD EPYC).", "r²SCAN single point in our DFT code (166 atoms): 104 s on 16 vCPUs (AMD EPYC)."]}